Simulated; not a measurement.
{"formula": "MgHgCd2Se4", "space_group": "I-42m", "property": "point defect", "of": {"defect": "Cd vacancy"}, "method": {"name": "HSE06 supercell at one k-point, with the atoms held where r²SCAN+rVV10 left them after a search in PBEsol, and corrected for its size", "program": "VASP 6.6.1, with our DFT code for the band gap and the permittivities, and pydefect 0.10.1 for the correction", "known_error": "This sort of defect wasn't checked systematically, but donors' levels deeper than 0.1 eV were 0.3 eV from measured ones on average, and anion vacancies' 0.5 eV; it binds localised holes less deeply than our study in r²SCAN, by up to 2 eV in the widest gaps."}, "notes": ["Charges from +4 to −2 were calculated, in a supercell of 48 atoms whose images lie 11.3 Å apart. There, at one mean-value k-point, away from Γ, VASP relaxed 46 defect structures with PBEsol, and then, with r²SCAN+rVV10, the best at each charge that the defect held. A relaxation stops, often at its first step in the second functional, once it is predicted to gain under 4 meV more in the first or 8 meV in the second, and that gain is counted. One that runs out of steps may have up to 50 meV left. The size correction (after Kumagai and Oba) uses a static permittivity of 10.7 to 11.7 by axis.", "At a charge of 0 or above, the vacancy's holes can bond the anions around it in many ways. So further starting structures brought those anions together, or moved one towards the empty site. The most promising new structures, if any, were also relaxed in r²SCAN+rVV10, and count where it finds them clearly lower. A still lower one isn't ruled out.", "Only the nearest neighbours are listed, so longer bonds may be left out.", "The remaining notes are on the crystal's structure and ground state.", "Without spin–orbit coupling, a narrow gap in r²SCAN+rVV10 of a compound of Sb, Te, Hg or Tl can be too wide as well as too narrow.", "With spin–orbit coupling a gap in r²SCAN+rVV10 is usually too narrow, so it needn't be nearer the real one than the gap without."], "structure": {"cell": {"a": 6.058, "c": 12.167}, "sites": [["Mg", "2a", 0, 0, 0], ["Hg", "2b", 0, 0, 0.5], ["Cd", "4d", 0, 0.5, 0.25], ["Se", "8i", 0.2424, 0.2424, 0.1233]], "relaxed_in": "r²SCAN+rVV10", "starting_structure": "a calculated one from the Alexandria database"}, "values": {"host_band_gap_eV": 1.61, "stable_charges": [2, 0, -2], "further_charges_may_be_stable": true, "transition_levels": [{"charges": "+2/0", "above_valence_band_eV": 0.58, "below_conduction_band_eV": 1.02}, {"charges": "0/-2", "above_valence_band_eV": 0.85, "below_conduction_band_eV": 0.75}]}, "ground_state": {"method": "r²SCAN+rVV10", "program": "our DFT code", "energy_above_hull_meV_per_atom": 18, "magnetic_order": "none"}, "notes_on_the_results": {"notes": ["VASP then ran HSE06 on six of the defect's structures and on the perfect cell, with the atoms held. Those are the states that were stable in r²SCAN or might become so. The valence-band top is the perfect cell's highest level, moved by r²SCAN's step from its k-point to the true top, and the gap of 1.6 eV is HSE06's by our DFT code. These values leave out spin–orbit coupling, which narrows the ground state's gap by 0.10 eV.", "A hybrid can put a charge's structures and spins in another order than r²SCAN+rVV10 does, and tends to favour bonds between anions. So any other one that r²SCAN+rVV10 had relaxed was to be repeated too, if by r²SCAN+rVV10's differences of energy it would come within 0.2 eV of being stable in HSE06, within 0.5 eV at a charge that HSE06 hadn't yet run, or within 0.8 eV where it has more such bonds than r²SCAN+rVV10's choice. That doesn't hold for the spread form of a carrier whose trapped form HSE06 had run. That added three runs, at a charge of +2, +1 and 0, but none of them changes the stable states.", "As the Fermi level rises through the gap, the defect's charge goes from +2 to 0, then −2. (+2/0) lies 0.58 eV above the valence-band top and 1.02 eV below the conduction-band bottom. It takes more than one electron at once, and there the charge +1 lies at most 0.58 eV higher (which is what a free hole adds to the charge of 0), so the size of any negative U isn't known. (0/−2) lies 0.85 eV above the valence-band top and 0.75 eV below the conduction-band bottom. It takes more than one electron at once (negative U), and there the charge −1 lies 0.15 eV higher.", "Counting from the valence-band top, the study from r²SCAN+rVV10's energies, in the same gap, has (+2/−1) unsettled at 0.43 eV; (−1/−2) at 0.92 eV. That study's energy at a charge of −1 isn't plain r²SCAN's, whose self-interaction tends to spread a carrier. The trapped hole's energy is taken from its orbital, as calculated in the same structure without that carrier.", "At a charge of −2, its 4 nearest Se (at first 2.64 Å away) move about 0.3 Å inwards. At a charge of 0, one Se atom nearby moves 1.0 Å towards the site, and then has 1 Se at 2.40 Å, 1 Mg at 2.67 Å and 1 Hg at 2.67 Å, while one other Se atom moves 0.9 Å towards the site. At a charge of +2, one Se atom nearby moves 2.4 Å, into the empty site, and then has 2 Se at 2.39 Å.", "With self-interaction taken out, the study in r²SCAN traps a hole 0.92 eV from the valence-band top, at a charge of −1. Methods can differ by half an eV or more on such a carrier, even on one structure."]}, "run_times": {"this_property": ["Our DFT code, r²SCAN single point, 2 runs (8 atoms): 9 s (75 k-points) and 14 s (200 k-points) on 4 vCPUs (AMD EPYC).", "Our DFT code, r²SCAN single point with band energies, 3 runs (8 atoms, 75 k-points): from 8 s (bands at 4 k-points) to 16 s (bands at 49 k-points) on 4 vCPUs (AMD EPYC), summing to 36 s.", "Our DFT code, HSE06 single point (8 atoms, 75 k-points): 49 s on 16 vCPUs (AMD EPYC).", "Our DFT code, r²SCAN DFPT Γ-point phonons, permittivity and Born charges with their ground state (8 atoms, 5×5×5 k-mesh, 8×8×8 k-mesh for the density and further k-points of its own for the field's response): 88 s on 16 vCPUs (AMD EPYC).", "pydefect, finite-size charge corrections, 59 runs: 2 to 4 s each on 4 vCPUs, summing to 2.2 min.", "Its runs, timed or not, include those on the perfect crystal, and the semilocal search for the defect's structures."]}}